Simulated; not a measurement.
{"formula": "Yb3Mn2AmO8", "space_group": "Amm2", "property": "a calculation that gave no result", "of": {"calculation": "relaxation and ground state"}, "method": {"name": "r²SCAN+U (U = 1.7 eV on Mn)", "program": "dft"}, "structure": {"left_out_as_possibly_compressed": true, "relaxed_in": null, "starting_structure": "a guess, made by putting other elements into another crystal's structure, with its cell estimated from like compounds, by learned potentials and a fit to DFT's volumes"}, "notes_on_the_results": {"notes": ["It was stopped before it finished."]}, "run_times": {"relaxation_and_ground_state": ["r²SCAN+U single point, 25 runs (14 atoms, spin-polarised): from 7.9 min to 29 min (both of those: 120 k-points, light settings) on 4 vCPUs (Intel Xeon), summing to 6.1 h.", "r²SCAN+U single point, 46 runs (spin-polarised): from 3.3 min (28 atoms, 60 k-points, light settings) to 37 min (28 atoms, 72 k-points, light settings) on 16 vCPUs (Intel Xeon), summing to 9.1 h.", "r²SCAN+U single point, 5 runs (spin-polarised): from 20 min (28 atoms, 288 k-points) to 64 min (28 atoms, 252 k-points) on 32 vCPUs, summing to 3.8 h.", "r²SCAN+U search for the lowest filling of the orbitals (14 atoms, 3×3×3 k-mesh, spin-polarised, light settings): 19 min on 4 vCPUs (Intel Xeon).", "r²SCAN+U relaxation, with its SCF unconverged, 14 runs (spin-polarised): from 2.8 min (14 atoms, 240 k-points) to 44 min (28 atoms, 288 k-points) on 16 vCPUs, summing to 2.8 h.", "r²SCAN+U relaxation, 6 runs (spin-polarised): from 35 min (14 atoms, 504 k-points, 6 steps) to 2.1 h (14 atoms, 240 k-points, 20 steps) on 16 vCPUs (Intel Xeon), summing to 7.7 h.", "r²SCAN+U relaxation, 5 runs (spin-polarised): from 37 min (14 atoms, 576 k-points, 8 steps) to 4.7 h (28 atoms, 288 k-points, 7 steps) on 32 vCPUs (Intel Xeon), summing to 9.3 h.", "r²SCAN+U single point, with its SCF unconverged, 5 runs (spin-polarised): from 14 min (14 atoms, 504 k-points) to 42 min (28 atoms, 252 k-points) on 16 vCPUs (Intel Xeon), summing to 2.4 h.", "r²SCAN+U single point, with its SCF unconverged (14 atoms, 144 k-points, spin-polarised, light settings): 7.4 min on 4 vCPUs (AMD EPYC).", "r²SCAN+U relaxation, unfinished (28 atoms, 120 k-points, spin-polarised): 5.0 h on 32 vCPUs (Intel Xeon).", "Together these used 956 vCPU-hours."]}}